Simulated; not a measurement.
{"formula": "LiRuAs", "space_group": "P4/nmm", "property": "electric field gradients and quadrupole couplings", "method": {"name": "r²SCAN", "program": "dft", "known_error": "In our tests on 74 crystals, 83 quadrupole couplings of various elements lay typically 10% from the measured ones, and within 25% four times in five, though small ones can be far off."}, "notes": ["The gradients are for atoms at rest. Vzz is the tensor's principal value of largest size. A coupling is the size of eQVzz/h, for the isotope's tabulated quadrupole moment Q (Stone, IAEA, INDC(NDS)-0833, 2021)."], "caution": "Some of these results are doubtful; see the notes after them.", "structure": {"origin_choice": 2, "cell": {"a": 4.031, "c": 6.055}, "sites": [["Li", "2c", 0.25, 0.25, 0.3329], ["Ru", "2a", 0.75, 0.25, 0], ["As", "2c", 0.25, 0.25, 0.7742]], "relaxed_in": "r²SCAN", "starting_structure": "a calculated one, made by putting other elements into a structure from the Materials Project or the Crystallography Open Database and relaxing it with the learned potential PET-OMat"}, "values": {"sites": {"Li": {"Vzz_1e21_V_per_m2": -0.12, "asymmetry": 0.0, "isotope": "7Li", "quadrupole_coupling_size_MHz": 0.117, "highest_NQR_line_MHz": 0.059}, "Ru": {"Vzz_1e21_V_per_m2": 4.73, "asymmetry": 0.0, "isotope": "101Ru", "quadrupole_coupling_size_MHz": 52.6, "highest_NQR_line_MHz": 15.8}, "As": {"Vzz_1e21_V_per_m2": -6.59, "asymmetry": 0.0, "Vzz_axis": "along c (towards a neighbouring Li)", "isotope": "75As", "quadrupole_coupling_size_MHz": 49.5, "highest_NQR_line_MHz": 24.8}}}, "ground_state": {"method": "r²SCAN", "program": "dft", "energy_above_hull_meV_per_atom": 0, "magnetic_order": "none"}, "notes_on_the_results": {"notes": ["By Löwdin's projections, As's p orbital along the axis of Vzz holds 1.33 electrons, and the two across it 1.21 each on average. These counts move charge from anions to cations, so they compare only between sites with like neighbours, and to about 0.03 electron. In our tests an imbalance of under 0.2 electron followed the gradient poorly.", "At Li and Ru, a coarser mesh of k-points may change the gradient by up to a quarter, or by 0.04 × 10²¹ V/m² where it is small."]}, "run_times": {"this_property": ["r²SCAN single point with electric field gradients (6 atoms, 4,046 k-points): 6 s on 16 vCPUs (AMD EPYC).", "r²SCAN single point with electric field gradients (6 atoms, 1,792 k-points): 7 s on 4 vCPUs (AMD EPYC).", "r²SCAN single point (6 atoms, 864 k-points): 7 s on 4 vCPUs (AMD EPYC).", "Together these used 2.5 vCPU-minutes."]}}